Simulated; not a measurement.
{"formula": "Ca3Ag2Sn4", "space_group": "C2/m", "property": "orbital make-up of the electronic states", "method": {"name": "r²SCAN, with Löwdin's projections of the states", "program": "our DFT code", "known_error": "In our tests on 61 crystals, our DFT code and VASP agreed within 0.05 eV on a centre and 1 point on a share nine times in ten, but another choice of orbitals often changes a share by 10 to 60% of itself, and typically moves a centre by 0.1 eV, or by 0.3 for an early metal's d and 0.7 for a metal's p."}, "notes": ["Our DFT code projects the states on free atoms' orbitals, made orthogonal by Löwdin's method, and our own script averages over energy, so counts and shares are approximate.", "A shell's centre is the mean energy of the middle 80% of its filled states, over all its element's atoms, and its marks are the means around their 10% and 90% points. Its count includes its share of the bonds, so a formally empty shell has one too.", "Energies are from the Fermi level, and states are counted down to −12 eV, or −17 for Sn 5s and Sn 5p. A shell may have gaps between its marks, so its centre is a mean and needn't be a level. Weight in a distant band can pull a mark far out, and the centre too.", "Densities of states are of both spins, and are converged to about 5%, except beside narrow peaks and in dips. Those at the Fermi level are averaged over about 0.1 eV, so beside a steep edge they take in its tail.", "The rest of the states lies in shells that aren't named, such as most elements' outer s, or in no orbital, as between the atoms. Most metals' empty p shells aren't projected on, so their neighbours' counts and shares take in part of that weight.", "The empty d shell of Ca is projected on for the shares, and not for the counts.", "The d shell of Ca is wide enough to take in part of the neighbours' states, so its weight at the Fermi level can be too high.", "These states are calculated without spin–orbit coupling, which would split Sn 5p."], "values": {"filled_shells": {"Ag 4d": {"electrons_per_atom": 9.8, "centre_eV": -5.03, "lower_mark_eV": -5.7, "upper_mark_eV": -4.2}, "Sn 5s": {"electrons_per_atom": 1.6, "centre_eV": -7.21, "lower_mark_eV": -9.0, "upper_mark_eV": -2.8}, "Sn 5p": {"electrons_per_atom": 3.4, "centre_eV": -2.12, "lower_mark_eV": -5.5, "upper_mark_eV": -0.4}}, "states_at_the_fermi_level_per_eV_per_atom": 0.37, "mean_states_per_eV_per_atom_in_ranges_from_the_fermi_level": {"−1.5 to 0 eV": 0.54, "−0.3 to 0 eV": 0.42, "0 to 0.3 eV": 0.31, "0 to 1.5 eV": 0.28}, "shares_at_the_fermi_level_percent": {"Sn 5p": 59, "Ca 3d": 27, "Ag 4d": 4, "Sn 5s": 3, "the rest": 7}, "states_at_the_fermi_level_per_eV_per_atom_of_its_element": {"Ca 3d": 0.3, "Ag 4d": 0.073, "Sn 5s": 0.025, "Sn 5p": 0.49}}, "structure": {"cell": {"a": 11.88, "b": 4.617, "c": 8.961, "beta": 104.17}, "sites": [["Ca", "2a", 0, 0, 0], ["Ca", "4i", 0.3762, 0, 0.304], ["Ag", "4i", 0.2951, 0, 0.6134], ["Sn", "4i", 0.0749, 0, 0.3921], ["Sn", "4i", 0.2951, 0, 0.9285]], "relaxed_in": "r²SCAN", "starting_structure": "a calculated one from the Alexandria database"}, "ground_state": {"method": "r²SCAN", "program": "our DFT code", "energy_above_hull_meV_per_atom": 33, "magnetic_order": "none"}, "notes_on_the_results": {"notes": ["Within 1.5 eV of the Fermi level the density of states, per eV and atom and averaged over about 0.1 eV, is highest (0.64) at −0.80 eV. It stays above half of that from −2.88 to +0.13 eV, which reaches beyond those 1.5 eV. Within 1.5 eV of the Fermi level it is lowest (0.20) at +0.55 eV."]}, "run_times": {"this_property": ["Our DFT code, r²SCAN single point with density of states, 2 runs (9 atoms, 256 k-points, 1,800-point k-mesh for the density of states): 41 to 43 s each on 16 vCPUs (AMD EPYC).", "Of these, the runs added for the analysis of the shells (methods run: r²SCAN) used 11 vCPU-minutes.", "Of these, the runs added for the analysis of the Fermi level (methods run: r²SCAN) used 11 vCPU-minutes.", "A calculation may also rest on runs that weren't added for it."]}}